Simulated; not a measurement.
{"formula": "CsYCdSe3", "space_group": "Cmcm", "property": "point defect", "of": {"defect": "Cs vacancy"}, "method": {"name": "r²SCAN+rVV10 supercell at one k-point, searched from several starting structures in PBEsol, corrected for its size, and set against HSE06's band edges", "program": "VASP 6.6.1, with our DFT code for the band edges and the permittivity, and pydefect 0.10.1 for the correction", "known_error": "This sort of defect wasn't checked systematically, but donors' levels deeper than 0.1 eV were 0.4 eV from measured ones on average, and anion vacancies' 0.6 eV, and localised holes were up to 0.8 eV too deep; formation energies were 0.5 eV off for Schottky and Frenkel pairs, nearly all in halides, and a like calculation of neutral oxygen vacancies was 0.8 eV off."}, "notes": ["Charges from +1 to −1 were calculated, in a supercell of 48 atoms whose images lie 10.2 Å apart. There, at one mean-value k-point, away from Γ, VASP relaxed five defect structures with PBEsol, and then, with r²SCAN+rVV10, the best at each charge that the defect held. A relaxation stops, often at its first step in the second functional, once it is predicted to gain under 4 meV more in the first or 8 meV in the second, and that gain is counted. One that runs out of steps may have up to 50 meV left. The size correction (after Kumagai and Oba) uses a static permittivity of 7.0 to 13.3 by axis.", "The remaining notes are on the crystal's structure and ground state.", "The gap in r²SCAN+rVV10 is typically 20 to 30% too narrow, by our tests."], "caution": "Some of these results are doubtful; see the notes after them.", "structure": {"cell": {"a": 4.247, "b": 15.82, "c": 11.094}, "sites": [["Cs", "4c", 0, 0.2571, 0.25], ["Y", "4a", 0, 0, 0], ["Cd", "4c", 0, 0.5431, 0.25], ["Se", "4c", 0, 0.9407, 0.25], ["Se", "8f", 0, 0.379, 0.5444]], "relaxed_in": "r²SCAN+rVV10", "starting_structure": "a measured one from the Crystallography Open Database"}, "values": {"host_band_gap_eV": 3.14, "stable_charges": [0, -1], "further_charges_may_be_stable": true, "transition_levels": [{"charges": "0/-1", "above_valence_band_eV": 0.48, "below_conduction_band_eV": 2.66, "kind": "hole localised at the defect"}], "formation_energy_with_fermi_level_at_valence_band_top_eV": {"0": 1.41, "-1": 1.89}, "formation_energy_with_fermi_level_in_mid_gap_eV": 0.32, "growth_for_these_energies": {"favours_the_defect": "most", "chemical_potentials_from_elements_at_0_K_eV": {"Cs": -2.63}, "in_equilibrium_with": ["solid CdSe from the Materials Project", "solid CsYSe₄ from Alexandria", "solid CsY₃Se₅ (structure by analogy)"]}, "opposite_growth": {"chemical_potentials_from_elements_at_0_K_eV": {"Cs": -1.75}, "in_equilibrium_with": ["elemental Cd", "solid CsYSe₂ (structure by analogy)", "solid Cs₂Cd₃Se₄ (structure by analogy)"], "adds_to_formation_energy_eV": 0.88}, "unpaired_electrons": {"0": 1, "-1": 0}, "capture_of_a_carrier": {"charge_before": 0, "captures": "electron", "zero_phonon_line_eV": 2.66, "relaxation_energy_eV": 0.9, "mean_phonon_energy_meV": 16, "huang_rhys_factor": 54.8, "classical_barrier_to_nonradiative_capture_eV": 0.86, "emission_peak_if_radiative_eV": 1.76, "emission_width_at_300_K_eV": 0.52}}, "ground_state": {"method": "r²SCAN+rVV10", "program": "our DFT code", "energy_above_hull_meV_per_atom": 0, "magnetic_order": "none"}, "notes_on_the_results": {"notes": ["Aligned by the mean electrostatic potential, HSE06's valence-band top lies 0.28 eV below r²SCAN+rVV10's, and its conduction-band bottom 0.19 eV above r²SCAN+rVV10's, whose gap is 2.66 eV with the supercell's settings. Unless it is said below, a deep level stays put while those edges move, so its depth changes by that edge's shift.", "At the level (0/−1) the hole is localised on a pair of Se that were 3.94 Å apart. Its energy is taken from the orbital that it empties, in the distorted cell with that orbital filled, since r²SCAN would spread it out, and moves with the valence-band top from r²SCAN to HSE06. It isn't known whether the defect can turn positive, since no starting structure put a second hole into the first one's distortion.", "At a charge of −1, its 8 nearest Se (at first 3.60 to 3.79 Å away) move about 0.05 Å outwards, its 2 nearest Cd (at first 4.00 Å away) move about 0.05 Å inwards, and its 2 nearest Cs (at first 4.25 Å away) move about 0.2 Å inwards. At a charge of 0 the defect has the localised hole. It is shared by two Se, which close from 3.94 to 3.36 Å and hold 44% and 37% of its orbital.", "At a charge of 0 the defect can capture an electron from the conduction-band bottom, which frees 2.66 eV. The atoms then move, by 6.2 amu^½ Å in mass-weighted distance, and give 0.90 eV to phonons, so the emission peaks at 1.76 eV. Of that relaxation, 0.20 eV is the correction for the cell's size, mostly for the ions' polarisation beyond it. The motion and its forces are only those within the cell. By the forces that set off that motion, the phonons' mean energy is 16 meV, and so the Huang–Rhys factor is 55. That makes the band 0.29 eV wide at half its height in the cold, and 0.52 eV at 300 K. The two states' parabolas cross 0.86 eV up, which is the classical barrier to capture without light. Any error in HSE06's gap passes into these energies. Stiff modes rule the phonons' mean energy, so the Huang–Rhys factor is a lower bound. In our tests in GaN, this method's emission peaks were 0.15 to 0.9 eV too low.", "With the Fermi level at the conduction-band bottom, Cd on Cs's site and a distant vacancy of Cd together cost 0.9 eV less, so there this vacancy may turn into such a pair.", "With the Fermi level less than 1.25 eV below the conduction-band bottom its energy is below zero, so it would form until it had pushed the Fermi level back.", "HSE06 often makes so wide a gap too narrow, by a few tenths of an eV or, in the widest, by over 2 eV, so levels may lie further from one edge or both than is given, and one just inside the true gap may be missed. The edges' error also passes into the formation energies of charged states, and of those with a shallow or localised carrier."]}, "run_times": {"this_property": ["Our DFT code, r²SCAN single point, 2 runs (12 atoms): 15 s (24 k-points) and 19 s (120 k-points) on 4 vCPUs (AMD EPYC).", "Our DFT code, r²SCAN single point with band energies (12 atoms, 24 k-points, bands at 49 k-points): 9 s on 16 vCPUs (Intel Xeon).", "Our DFT code, r²SCAN single point with band energies (12 atoms, 24 k-points, bands at 8 k-points): 12 s on 4 vCPUs (AMD EPYC).", "Our DFT code, HSE06 single point with band energies (12 atoms, 24 k-points, bands at 1 k-point): 77 s on 16 vCPUs (AMD EPYC).", "Our DFT code, r²SCAN single point with band energies (12 atoms, 81 k-points, bands at 4 k-points): 21 s on 4 vCPUs (Intel Xeon).", "Our DFT code, r²SCAN DFPT Γ-point phonons, permittivity and Born charges with their ground state (12 atoms, 40 k-points, further k-points of its own for the field's response): 59 s on 16 vCPUs (AMD EPYC).", "pydefect, finite-size charge corrections, 12 runs: 1 to 3 s each on 4 vCPUs, summing to 23 s.", "Its runs, timed or not, include those on the perfect crystal, and any on an element, but not those behind its hull of competing phases."]}}